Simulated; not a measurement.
{"formula": "ScPtBi", "space_group": "F-43m", "property": "Seebeck coefficient against doping and temperature", "of": {"carriers": "electrons"}, "method": {"name": "Boltzmann equation at a constant relaxation time, on r²SCAN's bands with spin–orbit coupling", "program": "The DFT code and BoltzTraP2 26.3.1", "known_error": "In our tests on six undoped semimetals at 300 K, it had the wrong sign in four, and missed the measured coefficients by 9 to 177 μV/K. In later tests with the DFT code on ScAs and WSi₂, whose bands overlap by over 1 eV, it had the right signs, and missed their small coefficients by up to 7 μV/K. In our tests on 18 doped crystals with gaps under 1 eV in r²SCAN, it missed 76 measured coefficients by 24 μV/K in the median, and nine in ten by under 100."}, "notes": ["BoltzTraP2 interpolated the bands from 100 k-points that symmetry leaves distinct, and misses further points near the edges by about 2 meV.", "Each mass is that of one parabolic band with as many electrons and the same conductivity or Seebeck coefficient. Those are of the electrons alone, and count the undoped crystal's own among them.", "While one sign of carrier conducts, the coefficient depends on how the relaxation time changes with energy, and not on its length. The second set of values has scattering in proportion to the density of states, which in doped crystals missed measurements by more, nearly always falling short, and sometimes had the wrong sign.", "Doping only moves the Fermi level in the static crystal's bands, which is crude at 10²¹ per cm³. Phonon drag and polarons are left out, and whether the crystal can be so doped or so heated isn't calculated."], "caution": "Some of these results are doubtful; see the notes after them.", "structure": {"cell": {"a": 6.487}, "sites": [["Sc", "4a", 0, 0, 0], ["Pt", "4c", 0.25, 0.25, 0.25], ["Bi", "4b", 0.5, 0.5, 0.5]], "relaxed_in": "r²SCAN", "starting_structure": "a calculated one, made by putting other elements into a structure from the Materials Project or the Crystallography Open Database and relaxing it with the learned potential PET-OMat"}, "values": {"net_doping_per_cm3": [1e+18, 1e+19, 1e+20, 1e+21], "seebeck_coefficient_microvolt_per_K": {"300 K": [-9, -94, -68, -48], "600 K": [-3, -39, -123, -92], "900 K": [-7, -25, -136, -128]}, "seebeck_coefficient_with_scattering_by_density_of_states_microvolt_per_K": {"300 K": [-35, -63, -23, 47], "600 K": [-17, -30, -45, 29], "900 K": [-3, -9, -40, 11]}, "conductivity_over_relaxation_time_1e18_per_ohm_m_s": {"300 K": [0.98, 1.2, 6.8, 43], "600 K": [2.7, 2.8, 6.7, 42], "900 K": [5.2, 5.2, 7.3, 40]}, "undoped_seebeck_coefficient_microvolt_per_K": {"300 K": 4, "600 K": 1, "900 K": -5}, "undoped_seebeck_coefficient_with_scattering_by_density_of_states_microvolt_per_K": {"300 K": -30, "600 K": -15, "900 K": -3}, "undoped_conductivity_over_relaxation_time_1e18_per_ohm_m_s": {"300 K": 0.98, "600 K": 2.7, "900 K": 5.2}, "undoped_carriers_of_each_sign_per_cm3": {"300 K": 5.9e+18, "600 K": 1.9e+19, "900 K": 4.2e+19}, "fermi_level_above_the_conduction_band_bottom_eV": {"300 K": [0.01, 0.04, 0.17, 0.46], "600 K": [0.02, 0.03, 0.15, 0.43], "900 K": [0.01, 0.02, 0.11, 0.39]}, "conductivity_mass_in_electron_masses": {"300 K": [0.32, 0.33, 0.41, 0.65], "600 K": [0.38, 0.39, 0.44, 0.67], "900 K": [0.46, 0.46, 0.5, 0.71]}, "seebeck_mass_in_electron_masses": {"300 K": [0.38, 0.38, 0.5, 1.6], "600 K": [0.47, 0.47, 0.57, 1.6], "900 K": [0.64, 0.65, 0.74, 1.6]}, "highest_power_factor_over_relaxation_time_1e10_W_per_m_K2_s": {"300 K": 9.8, "600 K": 35, "900 K": 65}, "doping_at_that_power_factor_per_cm3": {"300 K": 1e+21, "600 K": 1e+21, "900 K": 1e+21}, "seebeck_coefficient_at_that_power_factor_microvolt_per_K": {"300 K": -48, "600 K": -92, "900 K": -128}, "with_a_coefficient_of_at_least_100_microvolt_per_K": {"highest_power_factor_over_relaxation_time_1e10_W_per_m_K2_s": {"300 K": 2.9, "600 K": 14}, "doping_at_that_power_factor_per_cm3": {"300 K": 4e+19, "600 K": 3e+20}, "seebeck_coefficient_at_that_power_factor_microvolt_per_K": {"300 K": -100, "600 K": -101}}, "gap_of_these_bands_eV": 0.0}, "ground_state": {"method": "r²SCAN", "program": "dft", "energy_above_hull_meV_per_atom": 0, "magnetic_order": "none"}, "notes_on_the_results": {"notes": ["The undoped crystal's own electrons and holes change the coefficient by 10 μV/K or more up to 10¹⁹ per cm³ at 300 K, up to 10²⁰ at 600 K and up to 10²⁰ at 900 K, and the second set's often at heavier doping and lower temperature too. Those values hang on the gap, and on giving electrons and holes the same relaxation time. HSE06 gives these bands no gap.", "The bands have next to no gap or overlap, against a gap or overlap of under 0.05 eV without spin–orbit coupling. A narrow gap or an overlap can change much with the method, and these results with it.", "Within 0.3 eV of their bottom, the conduction bands have minima at Γ (one valley).", "If the real crystal has a gap, even HSE06 may leave it too narrow or closed, since the structure was relaxed without one, which can move the bonds that set it.", "The undoped values hang on the gap, and the coefficient above all on the assumption that electrons and holes have the same relaxation time. At 300 and 600 K the two sets disagree even in its sign, so the bands alone don't settle it.", "The highest power factor is sought among the dopings of 10¹⁷ to 10²¹ per cm³ that give the coefficient the carriers' own sign, and leave the Fermi level within 0.5 eV of the gap. At 300, 600 and 900 K it is still rising at one of those limits. At 300 and 600 K its coefficient is under 100 μV/K in size, so the carriers' own conduction of heat would leave a poor thermoelectric.", "The remaining notes are on the crystal's structure and ground state.", "The ground state's bands, in r²SCAN, touch or overlap only slightly, and that functional can close a real gap."]}, "run_times": {"this_property": ["r²SCAN+SOC single point with band energies, 4 runs (3 atoms, 9×9×9 k-mesh): from 9 s (bands at 51 k-points) to 21 s (bands at 11 k-points) on 4 vCPUs, summing to 56 s.", "BoltzTraP2, band interpolation and Boltzmann transport (3 atoms, 10 bands, 100 irreducible k-points): 15 s on 4 vCPUs (AMD EPYC).", "BoltzTraP2, band interpolation and search for valleys (3 atoms, 10 bands, 100 irreducible k-points): 13 s on 4 vCPUs (AMD EPYC).", "Together these used 5.6 vCPU-minutes."]}}